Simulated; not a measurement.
{"formula": "Gd2CBr", "space_group": "P6_3/mmc", "property": "surface energy and work function", "of": {"face": "(0 0 0 1)", "terminations": ["Gd, with C at 1.29 Å beneath it as cut", "Br, with Gd at 2.29 Å beneath it as cut"]}, "method": {"name": "r²SCAN on a slab", "program": "dft", "known_error": "In our r²SCAN tests on four faces of Fe and Ni, work functions were 0.25 to 1.0 eV too low, and Fe's mean surface energy matched measurement; other magnets' are untested."}, "notes": ["The slab was started in the crystal's magnetic order, and no other was tried at the face.", "The surface stress is rough: in our test on one face of a metal, it went from 0.8 to 1.9 N/m with the mesh and the thickness.", "The moments are sizes, for each element's outermost atoms, however deep those lie. Each is within a sphere whose radius is about 0.4 of its atom's shortest bond, so a change in that bond at the face changes the value by that alone.", "The cut breaks 24.9 Gd–Br (3.14 Å) bonds per nm², for the two new faces together.", "The slab's two sides differ, so its energy and stress are their means, and any pair of numbers is in the order of the terminations.", "The slab is bare and stoichiometric. A learned potential (PET-OMat, with Tb for Gd) chose its cut and starting positions, from which r²SCAN relaxed it, with its middle held. A reconstruction may have been missed, and no other thickness was tried.", "The remaining notes are on the crystal's structure and ground state.", "r²SCAN can choose the wrong magnetic order in a metal."], "structure": {"cell": {"a": 3.733, "c": 14.295}, "sites": [["Gd", "4f", "1/3", "2/3", 0.5899], ["C", "2a", 0, 0, 0], ["Br", "2c", "1/3", "2/3", 0.25]], "relaxed_in": "r²SCAN", "starting_structure": "a calculated one from the Materials Project", "slab": {"atoms": 8, "thickness_A": 14.3, "surface_cell": {"a": 3.73, "b": 3.73, "gamma": 120.0}}}, "values": {"mean_surface_energy_J_per_m2": 0.55, "work_function_eV": [3.6, 4.82], "mean_tensile_surface_stress_averaged_over_directions_N_per_m": 0.1, "outer_atoms_move_out_from_slab_middle_A": [{"Gd": 0.09}, {"Br": -0.2}], "moment_within_spheres_of_topmost_atoms_μB": [{"Gd": 7.19}, {"Gd": 7.01}], "their_moment_within_spheres_in_the_crystal_μB": [{"Gd": 7.05}, {"Gd": 7.05}]}, "ground_state": {"method": "r²SCAN", "program": "dft", "energy_above_hull_meV_per_atom": 0, "magnetic_order": "ferromagnetic"}, "notes_on_the_results": {"notes": ["Another cut of this face gives 0.42 J/m²."]}, "run_times": {"this_property": ["The learned potential PET-OMat, first guess at the structure, which DFT may not use (8 atoms): 7 s on 4 vCPUs (AMD EPYC).", "The learned potential PET-OMat, screening and relaxations of candidate slabs, 3 runs (at most 96 atoms): from 49 s (1 face) to 3.1 min (13 faces) on 16 vCPUs (AMD EPYC), summing to 4.9 min.", "r²SCAN relaxation in a fixed cell, 4 runs (spin-polarised, cell with vacuum, 6 steps): from 9 s (8 atoms, 100 k-points) to 2.5 min (32 atoms, 30 k-points) on 16 vCPUs, summing to 6.8 min.", "r²SCAN single point (8 atoms, 225 k-points, spin-polarised, cell with vacuum): 73 s on 4 vCPUs (Intel Xeon).", "r²SCAN single point, 7 runs (spin-polarised): from 21 s (8 atoms, 1,125 k-points) to 8.7 min (32 atoms, 60 k-points, cell with vacuum) on 16 vCPUs, summing to 18 min.", "Together these used 7.9 vCPU-hours.", "These runs were for 4 cuts of its faces together."]}}